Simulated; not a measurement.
{"formula": "Y2CuAl", "space_group": "Fm-3m", "property": "orbital make-up of the electronic states", "method": {"name": "r²SCAN, with Löwdin's projections of the states", "program": "our DFT code", "known_error": "In our tests on 61 crystals, our DFT code and VASP agreed within 0.05 eV on a centre and 1 point on a share nine times in ten, but another choice of orbitals often changes a share by 10 to 60% of itself, and typically moves a centre by 0.1 eV, or by 0.3 for an early metal's d and 0.7 for a metal's p."}, "notes": ["Our DFT code projects the states on free atoms' orbitals, made orthogonal by Löwdin's method, and our own script averages over energy, so counts and shares are approximate.", "A shell's centre is the mean energy of the middle 80% of its filled states, over all its element's atoms, and its marks are the means around their 10% and 90% points. Its count includes its share of the bonds, so a formally empty shell has one too.", "Energies are from the Fermi level, and states are counted down to −12 eV, or −17 for Y 4d and Al 3p. A shell may have gaps between its marks, so its centre is a mean and needn't be a level. Weight in a distant band can pull a mark far out, and the centre too.", "Densities of states are of both spins, and are converged to about 5%, except beside narrow peaks and in dips. Those at the Fermi level are averaged over about 0.1 eV, so beside a steep edge they take in its tail.", "The rest of the states lies in shells that aren't named, such as most elements' outer s, or in no orbital, as between the atoms. Most metals' empty p shells aren't projected on, so their neighbours' counts and shares take in part of that weight.", "The d shell of Y is wide enough to take in part of the neighbours' states, so its weight in the filled states and at the Fermi level can be too high."], "caution": "The crystal's structure or ground state is in some doubt; see the notes after the results.", "values": {"filled_shells": {"Y 4d": {"electrons_per_atom": 2.1, "centre_eV": -1.97, "lower_mark_eV": -4.4, "upper_mark_eV": -0.3}, "Cu 3d": {"electrons_per_atom": 9.7, "centre_eV": -2.89, "lower_mark_eV": -3.1, "upper_mark_eV": -2.4}, "Al 3p": {"electrons_per_atom": 2.6, "centre_eV": -1.71, "lower_mark_eV": -3.9, "upper_mark_eV": -0.4}}, "states_at_the_fermi_level_per_eV_per_atom": 0.64, "mean_states_per_eV_per_atom_in_ranges_from_the_fermi_level": {"−1.5 to 0 eV": 0.68, "−0.3 to 0 eV": 0.49, "0 to 0.3 eV": 0.79, "0 to 1.5 eV": 0.73}, "shares_at_the_fermi_level_percent": {"Y 4d": 74, "Al 3p": 10, "Cu 3d": 6, "the rest": 10}, "states_at_the_fermi_level_per_eV_per_atom_of_its_element": {"Y 4d": 0.96, "Cu 3d": 0.15, "Al 3p": 0.26}}, "structure": {"cell": {"a": 7.132}, "sites": [["Y", "8c", 0.25, 0.25, 0.25], ["Cu", "4a", 0, 0, 0], ["Al", "4b", 0.5, 0.5, 0.5]], "relaxed_in": "r²SCAN", "starting_structure": "a calculated one from the Alexandria database"}, "ground_state": {"method": "r²SCAN", "program": "our DFT code", "energy_above_hull_meV_per_atom": 60, "magnetic_order": "none"}, "notes_on_the_results": {"notes": ["Within 1.5 eV of the Fermi level the density of states, per eV and atom and averaged over about 0.1 eV, is highest (1.23) at +1.40 eV. Within 1.5 eV of the Fermi level it is lowest (0.33) at +0.90 eV.", "The remaining notes are on the crystal's structure and ground state.", "Another structure of this formula, one from Alexandria in space group P4/mmm, lies 24 meV per atom below the crystal."]}, "run_times": {"this_property": ["Our DFT code, r²SCAN single point with density of states (4 atoms, 9×9×9 k-mesh, 16×16×16 k-mesh for the density of states): 26 s on 4 vCPUs (Intel Xeon)."]}}